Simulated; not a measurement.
{"formula": "SrHfO3", "space_group": "Pnma", "property": "point defect", "of": {"defect": "Sr vacancy"}, "method": {"name": "HSE06 supercell at one k-point, with the atoms relaxed from where r²SCAN left them after a search in PBEsol, and corrected for its size, with r²SCAN's changes of energy in a larger supercell of 200 atoms", "program": "VASP 6.6.1, with our DFT code for the band gap and the permittivities, and pydefect 0.10.1 for the correction", "known_error": "This sort of defect wasn't checked systematically, but donors' levels deeper than 0.1 eV were 0.3 eV from measured ones on average, and anion vacancies' 0.5 eV; it binds localised holes less deeply than our study in r²SCAN, by up to 2 eV in the widest gaps; those tests had no larger supercell and no relaxation in the hybrid."}, "notes": ["Charges from +2 to −2 were calculated, in a supercell of 80 atoms whose images lie 11.5 Å apart. There, at one mean-value k-point, away from Γ, VASP relaxed 42 defect structures with PBEsol, and then, with r²SCAN, the best at each charge that the defect held. A relaxation stops, often at its first step in the second functional, once it is predicted to gain under 4 meV more in the first or 8 meV in the second, and that gain is counted. One that runs out of steps may have up to 50 meV left. The size correction (after Kumagai and Oba) uses a static permittivity of 27 to 31 by axis.", "Only the nearest neighbours are listed, so longer bonds may be left out.", "The remaining notes are on the crystal's structure and ground state.", "The gap in r²SCAN is typically 20 to 30% too narrow, by our tests.", "With spin–orbit coupling a gap in r²SCAN is usually too narrow, so it needn't be nearer the real one than the gap without."], "caution": "Some of these results are doubtful; see the notes after them.", "structure": {"cell": {"a": 5.798, "b": 8.164, "c": 5.768}, "sites": [["Sr", "4c", 0.0264, 0.25, 0.4943], ["Hf", "4a", 0, 0, 0], ["O", "4c", 0.4849, 0.25, 0.5694], ["O", "8d", 0.2176, 0.5365, 0.7175]], "relaxed_in": "r²SCAN", "starting_structure": "a calculated one from the Materials Project"}, "values": {"host_band_gap_eV": 5.86, "stable_charges": null, "transition_levels": [{"charges": "+2/+1", "above_valence_band_eV": 0.75, "below_conduction_band_eV": 5.1}, {"charges": "+1/-2", "above_valence_band_eV": null, "below_conduction_band_eV": null}]}, "ground_state": {"method": "r²SCAN", "program": "our DFT code", "energy_above_hull_meV_per_atom": 0, "magnetic_order": "none"}, "notes_on_the_results": {"notes": ["VASP then relaxed the perfect cell and five of the defect's structures in HSE06, on the same lattice. The perfect cell's atoms hardly moved. The valence-band top is the perfect cell's highest level, moved by r²SCAN's step from its k-point to the true top, and the gap of 5.9 eV is HSE06's by our DFT code. These values leave out spin–orbit coupling, which narrows the ground state's gap by 0.11 eV.", "The study in r²SCAN has these doubts. The closed shell at a charge of 0 came out unstable beside a stable open one, from whose structure it wasn't started. So a lower form or spin of it may have been missed, and its energy and levels aren't settled. With the Fermi level at the valence-band top, Hf on Sr's site and a distant vacancy of Hf together cost 2.1 eV less, so there this vacancy may turn into such a pair. By this method a hole also traps itself in the perfect crystal, by 0.55 eV, so no more than the rest of its depth binds it to the defect. The hybrid started only from its structures, so a level beside a charge of 0 isn't settled here either.", "With r²SCAN, VASP also relaxed the states that are stable or nearly so in a larger supercell, of 200 atoms whose images lie 15.3 Å apart, and corrected them likewise. That changed their energies by +0.17 eV at +2, −0.02 eV at +1, −0.01 eV at 0, 0.00 eV at −1 and −0.05 eV at −2. HSE06 wasn't run in that cell, and its energies at those charges are given the same changes. A still larger cell might move a level by up to as much again, either way.", "As the Fermi level rises through the gap, the defect's charge seems to go from +2 to +1, then −2. (+2/+1) lies 0.75 eV above the valence-band top and 5.10 eV below the conduction-band bottom. (+1/−2) isn't settled, and came out 0.82 eV above the valence-band top and 5.03 eV below the conduction-band bottom. It takes more than one electron at once (negative U), and there the charge 0 lies 0.15 eV higher and −1 lies 0.03 eV higher.", "Counting from the valence-band top, the study from r²SCAN's energies, in the same gap, has (+2/+1) at 0.55 eV; (+1/−1) unsettled at 0.55 eV; (−1/−2) at 1.09 eV. That study's energy at a charge of −1 isn't plain r²SCAN's, whose self-interaction tends to spread a carrier. The trapped hole's energy is taken from its orbital, as calculated in the same structure without that carrier. Not all of that study's levels are settled.", "At a charge of −2, its 8 nearest O (at first 2.53 to 2.89 Å away) move about 0.15 Å outwards. At a charge of +1, with one unpaired electron and 92% of the atoms' spin on two O, one O atom nearby moves 1.4 Å, and then has 1 O at 1.34 Å. At a charge of +2, one O atom nearby moves 2.0 Å, and then has 2 O at 1.45 Å.", "The defect's own relaxation in HSE06 gained 0.07 eV at +2, 0.07 eV at +1, 0.02 eV at 0, 0.00 eV at −1 and 0.01 eV at −2. With self-interaction taken out, the study in r²SCAN traps a hole 1.09 eV from the valence-band top, at a charge of −1. Methods can differ by half an eV or more on such a carrier, even on one structure.", "The following capture's numbers are only for information, and aren't settled, since one of its two states isn't counted as stable. At a charge of +1 the defect can capture an electron from the conduction-band bottom, which frees 4.88 eV. The atoms then move, by 3.1 amu^½ Å in mass-weighted distance, and give 1.53 eV to phonons, so the emission peaks at 3.35 eV. Of that relaxation, 0.41 eV is the correction for the cell's size, mostly for the ions' polarisation beyond it. The motion and its forces are only those within the cell. By the forces that set off that motion, the phonons' mean energy is 92 meV, and so the Huang–Rhys factor is 17. That makes the band 0.88 eV wide at half its height in the cold, and 0.91 eV at 300 K. The two states' parabolas cross 1.8 eV up, which is the classical barrier to capture without light. Any error in HSE06's gap passes into these energies. This capture is at the level (+1/0), 0.98 eV above the valence-band top and 4.88 eV below the conduction-band bottom. That isn't among the levels above, since the state at a charge of 0 misses being stable by 0.15 eV where it comes nearest. In that state, one O atom nearby moves 1.5 Å, and then has 1 O at 1.50 Å.", "At a charge of +2 and 0 at least one starting structure didn't settle, or rearranged the whole cell, and is left out. At a charge of 0 or above, the vacancy's holes can bond the anions around it in many ways. So further starting structures brought those anions together, or moved one towards the empty site. The most promising new structures, if any, were also relaxed in r²SCAN, and count where it finds them clearly lower. A still lower one isn't ruled out.", "In the study in r²SCAN, the last hole at a charge of +2 is bound hardly more deeply, if at all, than one that traps itself in the perfect crystal, which gains 0.55 eV with its self-interaction avoided. So it may belong or pass to the host, and that charge may not be stable. HSE06 often makes so wide a gap too narrow, by a few tenths of an eV or, in the widest, by over 2 eV, so levels may lie further from one edge or both than is given, and one just inside the true gap may be missed."]}, "run_times": {"this_property": ["Our DFT code, r²SCAN single point (20 atoms, 36 k-points): 7 s on 4 vCPUs (AMD EPYC 9R45).", "Our DFT code, HSE06 single point with band energies (20 atoms, 24 k-points, bands at 5 k-points): 2.0 min on 16 vCPUs (AMD EPYC).", "Our DFT code, r²SCAN single point with band energies (20 atoms, 64 k-points, bands at 4 k-points): 17 s on 4 vCPUs (AMD EPYC).", "Our DFT code, r²SCAN DFPT Γ-point phonons, permittivity and Born charges with their ground state (20 atoms, 36 k-points, further k-points of its own for the field's response): 66 s on 16 vCPUs (AMD EPYC).", "pydefect, finite-size charge corrections, 49 runs: 2 to 4 s each on 4 vCPUs, summing to 2.0 min.", "Its runs, timed or not, include those on the perfect crystal, and the semilocal search for the defect's structures."]}}